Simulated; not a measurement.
{"property": "formation energy and charge levels of a defect in a 2D semiconductor or insulator", "host": "monolayer phosphorene (black phosphorus)", "formula": "P", "defect": "C on a site of P beside C on a site of P in the same plane of atoms", "symbol": "C_P–C_P", "series": ["Atoms on a site of P, beside another of the same in the same plane of atoms, in monolayer phosphorene, with what is put in changing", "Monolayers with C on the site of an atom beside C on the site of an atom in the same plane of atoms, with the host changing"], "method": "Plane-wave PAW DFT in our DFT code, on a free-standing monolayer that repeats only in its plane, with no symmetry and no vibrations. r²SCAN+rVV10 made 79 rough relaxations in a cell of 48 sites at one k-point, from different sites, remade bonds, random moves and net spins, and from the lowest neutral shapes among 120 relaxations in a learned potential. The search had no starts from the learned potential PET-MAD. In 3,051 other cases its starts gave a neutral form over 0.1 eV (4% of a typical gap) below the other first starts' in 1.0%, and such a form of another defect in 2.4%. That test covered only neutral states. r²SCAN+rVV10 relaxed the lowest few at each charge in the main cell of 144 sites at Γ, and HSE06, which has no dispersion here, relaxed the lowest few of those, and each charge's shape at the next. r²SCAN+rVV10 also tried HSE06's lowest. rev-vdW-DF2 relaxed only r²SCAN+rVV10's lowest, or failing that HSE06's. Each of these three functionals has its own lattice, which is held. Forces were brought under 0.025 eV/Å. The charges from −2 to +2 were tried. The screened hybrid is a single point on HSE06's structure. It is r²SCAN with a share of exact exchange that follows the sheet's calculated screening, from 7% at short range to 100% at long range. Spin–orbit coupling is only in the values that name it, which are single points with any moment along the normal. Each listed charge's lowest state in the main cell was tested by our DFT code's search for lower electronic states. A charged cell is corrected to a lone defect by our own form of the dielectric-slab correction (after Komsa and others, Phys. Rev. X 4, 031044), with r²SCAN+rVV10's static polarisabilities and the far atoms' potentials.", "lab_check_and_known_error": "This kind missed its lab check for levels, sites and ionisation energies, and passed it for the type of doping. The levels were measured by tunnelling in Mo and W dichalcogenides on substrates, while these sheets are free, and are themselves uncertain by 0.1 to 0.35 eV. With spin–orbit shifts added, HSE06's one-electron levels missed 21 measured depths by 0.30 eV on average (14% of the gap, against a mark of 10%), mostly by being shallower, and ordered 87% of clearly different pairs rightly. Its charge transition levels missed 12 by 0.29 eV (15%), the screened hybrid's by 0.27 (14%), and both ordered only 55% rightly. HSE06 had the measured type of doping in 24 of 26 cases, and the site, shape or spin in 10 of 14, some of them measured on thicker crystals, and two hosts' ionisation energies missed by 3% on average. Before doubtful measurements were set aside those were 25 of 29, 10 of 15 and, for three hosts, 6%. No formation energy was checked against a measurement. In r²SCAN+rVV10, and mostly in Mo and W dichalcogenides, a cell about twice as large moved formation energies and levels by 0.02 eV on average (under 1% of the mean energy or gap), though a shallow carrier's can move by 0.2. In that functional VASP repeated 49 formation energies to 0.02 eV on average (0.7% of their mean size), and 99 levels to under 0.01 eV (0.3% of the gap). In 59 cases from across this kind, a search with three times the starts found an HSE06 state that was over 0.1 eV lower (4% of a typical gap) at 10 of 195 charges, by up to 0.85 eV, though at none in a Mo or W dichalcogenide.", "definitions": "A defect counts as named while its guests stay near their sites and no other atom leaves its own by most of a bond. Other defects of the same atoms, such as swaps, weren't searched in full. Charge transition levels are thermodynamic, between the lowest shapes and spins found at each charge, and include the weakly screened energy of charging a sheet in vacuum. Of the band gaps, only the screened hybrid's and G₀W₀'s have that energy too, so a level just beyond another method's edge (a negative depth) can be inside a free sheet's gap. The screened hybrid's depths can be a few tenths of an eV too large, as its gap is mostly wider than G₀W₀'s and lacks spin–orbit coupling. A substrate or a dielectric would narrow the gap, and make donors and acceptors shallower. A carrier spreads over the cell if its mean weight on the outer half of the atoms is over 60% of that on all. A charge that is only such a carrier isn't counted, and a method that doesn't hold a charge has no value for its levels. A defect that is positive at mid-gap acts as a donor, and one that is negative as an acceptor, while a neutral one may still be a deep trap. There two charges are given where a level lies within 0.1 eV, and a neutral defect's spread carrier counts as given up. The screening length is 2π times the in-plane polarisability. One-electron levels are Kohn–Sham eigenvalues above that method's valence band, aligned by the far atoms with no charge correction. They're among the ten bands on either side of the last filled one, less those that spread over the cell. Without spin or spin–orbit coupling each holds two electrons. HSE06's solid reservoirs have r²SCAN+rVV10's cells, which are scaled to its own minimum unless they hold layers, chains or molecules. In a limit that is rich in one of the host's elements, the monolayer sets the other's, and no further compound is considered. A method in which the monolayer is unstable against its elements has no such limits. Heights count from the bent sheet, and nearest atoms are in Å from the defect's middle, with z along the normal. Moments are Hirshfeld's. A small v is a vacancy.", "notes": ["In HSE06 and r²SCAN+rVV10 neutral C_P–C_P is metastable, since the same atoms are lower as another defect, which is described at the end. No barrier between them was calculated, and no other neutral value is of that form.", "At the charge +2, r²SCAN+rVV10 didn't hold a further hole at the defect.", "At the charge +1, r²SCAN+rVV10 didn't hold a further hole at the defect.", "In r²SCAN+rVV10 the level to the charge -2 lies well inside the conduction band, and isn't listed."], "host_values": {"lattice_constants_Å": {"HSE06": [3.284, 4.583], "r²SCAN+rVV10": [3.288, 4.587], "rev-vdW-DF2": [3.309, 4.541]}, "bonds_in_HSE06_Å": {"P–P": [2.2, 2.23]}, "band_gap_eV": {"HSE06": 1.6, "screened hybrid": 2.15, "r²SCAN+rVV10": 1.03, "rev-vdW-DF2": 0.78, "r²SCAN+rVV10 with spin–orbit coupling": 1.03, "G₀W₀ from r²SCAN, on HSE06's structure": 2.18}, "valence_band_from_the_vacuum_eV": {"HSE06": -5.46, "screened hybrid": -5.76, "r²SCAN+rVV10": -5.2, "rev-vdW-DF2": -5.16, "r²SCAN+rVV10 with spin–orbit coupling": -5.2}, "static_screening_length_in_r²SCAN+rVV10_Å": 32.4}, "formation_energy_when_neutral_eV": {"caution": "Some of these results are doubtful; see the notes after them.", "from graphite and black P": {"HSE06": 3.75, "r²SCAN+rVV10": 3.55, "rev-vdW-DF2": 3.38}, "with P from the monolayer itself": {"HSE06": 3.77, "r²SCAN+rVV10": 3.74, "rev-vdW-DF2": 3.59}, "notes_on_the_results": {"caution": ["The defect overlaps its images, so this value depends on the cell's size. In r²SCAN+rVV10 it moves by +0.13 eV from Γ to the zone's boundary. At the charge 0 the same atoms were 0.3 eV lower as another defect, in HSE06, which isn't counted. The defect bends or strains the whole cell, so its energies depend on the cell's size, and a substrate would change them."]}}, "energy_to_part_it_into_its_two_neutral_defects_eV": {"HSE06": 0.31, "r²SCAN+rVV10": 0.17, "rev-vdW-DF2": 0.24}, "charge_with_the_Fermi_level_at_mid_gap": {"HSE06": "0", "screened hybrid": "0", "r²SCAN+rVV10": "0", "rev-vdW-DF2": "0"}, "charges_stable_within_the_gap": {"HSE06": [0, -1], "screened hybrid": [0, -1]}, "charge_transition_levels": [{"transition": "(0/-1)", "caution": "Some of these results are doubtful; see the notes after them.", "from_the_vacuum_eV": {"HSE06": -4.05, "screened hybrid": -4.12, "r²SCAN+rVV10": -4.11, "rev-vdW-DF2": -4.15, "r²SCAN+rVV10 with spin–orbit coupling": -4.12}, "above_the_valence_band_eV": {"HSE06": 1.41, "screened hybrid": 1.63, "r²SCAN+rVV10": 1.08, "rev-vdW-DF2": 1.01, "r²SCAN+rVV10 with spin–orbit coupling": 1.08}, "below_the_conduction_band_eV": {"HSE06": 0.19, "screened hybrid": 0.52, "r²SCAN+rVV10": -0.05, "rev-vdW-DF2": -0.23, "r²SCAN+rVV10 with spin–orbit coupling": -0.05}, "notes_on_the_results": {"caution": ["At the charge 0 the same atoms were 0.3 eV lower as another defect, in HSE06, which isn't counted."]}}], "agreement_of_the_methods": "HSE06, r²SCAN+rVV10 and rev-vdW-DF2 agree on the sign of the formation energy from the elements, and span 0.37 eV, or 10% of the largest. HSE06, screened hybrid, r²SCAN+rVV10 and rev-vdW-DF2 agree on its charge at mid-gap. From the vacuum, the 4 functionals' (0/-1) levels span 0.10 eV, or 6% of HSE06's gap.", "states": [{"charge": 0, "method": "HSE06", "net_spin_μB": 0, "structure": "One C lies 0.82 Å inwards and 0.47 Å sideways from a site of P, with 1 C at 1.40 Å and 2 P at 1.82 and 1.85 Å. One C lies 0.82 Å inwards and 0.47 Å sideways from a site of P, with 1 C at 1.40 Å and 2 P at 1.82 and 1.85 Å. The two sites are 2.20 Å apart, in one plane of atoms. The sheet bends by 0.6 Å across the cell. The C and the other C are 1.40 Å apart.", "Bader_charges_e": ["C -1.08", "C -1.08"], "one_electron_levels_in_the_gap_eV": {"HSE06": ["1.23: empty, 72% on P, 28% on C"], "r²SCAN+rVV10 with spin–orbit coupling": ["0.73 (×2): empty"]}, "nearest_atoms": ["C -0.63 -0.30 -0.27", "C 0.63 0.30 -0.27", "P 0.83 1.70 -1.42", "P -0.83 -1.70 -1.42", "P 2.13 -0.68 0.20", "P -2.13 0.68 0.20", "P -2.46 1.74 -1.72", "P 2.46 -1.74 -1.72", "P 3.89 0.72 0.44", "P -3.89 -0.72 0.44"], "next_states_found": [{"higher_by_eV": {"HSE06": 0.12}, "net_spin_μB": 0, "structure": "One P lies 0.59 Å inwards and 1.12 Å sideways from a site of P, with 1 C at 1.80 Å and 2 P at 2.25 Å. From it, that site's other neighbours are 1 P at 3.10 Å. One C lies 0.85 Å inwards and 0.33 Å sideways from a site of P, with 1 C at 1.39 Å and 2 P at 1.82 and 1.86 Å. One C lies 0.69 Å inwards and 0.68 Å sideways from a site of P, with 1 C at 1.39 Å and 2 P at 1.80 and 1.85 Å. A site of P is empty, and around it P–P is 3.04 Å, against 3.28 Å in the perfect sheet. The sheet bends by 0.5 Å across the cell. The C and the other C are 1.38 Å apart."}, {"higher_by_eV": {"HSE06": 0.45}, "net_spin_μB": 2, "structure": "One C lies 0.83 Å inwards and 0.42 Å sideways from a site of P, with 1 C at 1.49 Å and 2 P at 1.80 and 1.83 Å. One C lies 0.83 Å inwards and 0.42 Å sideways from a site of P, with 1 C at 1.49 Å and 2 P at 1.80 and 1.83 Å. The two sites are 2.20 Å apart, in one plane of atoms. The sheet bends by 0.3 Å across the cell. The C and the other C are 1.49 Å apart."}]}, {"charge": -1, "method": "HSE06", "net_spin_μB": 1, "structure": "One C lies 0.77 Å inwards and 0.45 Å sideways from a site of P, with 1 C at 1.44 Å and 2 P at 1.81 Å. One C lies 0.77 Å inwards and 0.45 Å sideways from a site of P, with 1 C at 1.44 Å and 2 P at 1.81 Å. The two sites are 2.20 Å apart, in one plane of atoms. The sheet bends by 0.3 Å across the cell. The C and the other C are 1.45 Å apart.", "largest_moments_μB": ["C 0.19", "C 0.19", "P 0.09", "P 0.09", "P 0.05", "P 0.05"], "Bader_charges_e": ["C -1.21", "C -1.21"], "one_electron_levels_in_the_gap_eV": {"HSE06": ["0.12: up, filled, 83% on P, 17% on C", "0.87: up, filled, 72% on P, 28% on C", "0.41: down, filled, 68% on P, 32% on C"], "r²SCAN+rVV10 with spin–orbit coupling": ["0.10: filled", "0.32: filled", "0.73: filled"]}, "charge_correction_eV": 0.61, "nearest_atoms": ["C -0.65 -0.32 -0.06", "C 0.65 0.32 -0.06", "P 0.81 1.59 -1.33", "P -0.81 -1.59 -1.33", "P 2.10 -0.64 0.47", "P -2.10 0.64 0.47", "P -2.46 1.68 -1.46", "P 2.46 -1.68 -1.47", "P -3.89 -0.73 0.67", "P 3.89 0.73 0.67", "P -0.78 3.10 -1.32", "P 0.78 -3.10 -1.33"]}], "lowest_neutral_shapes_of_the_search": [{"method": "r²SCAN+rVV10, roughly, in the small cell", "above_the_lowest_eV": 0.0, "net_spin_μB": 0, "structure": "One C lies 0.74 Å inwards and 0.47 Å sideways from a site of P, with 1 C at 1.41 Å and 2 P at 1.82 and 1.87 Å. One C lies 0.74 Å inwards and 0.47 Å sideways from a site of P, with 1 C at 1.41 Å and 2 P at 1.82 and 1.87 Å. The two sites are 2.20 Å apart, in one plane of atoms. The sheet bends by 0.2 Å across the cell. The C and the other C are 1.41 Å apart."}, {"method": "r²SCAN+rVV10, roughly, in the small cell", "above_the_lowest_eV": 0.08, "net_spin_μB": 0, "structure": "One P lies 0.57 Å inwards and 0.94 Å sideways from a site of P, with 2 C at 1.68 and 1.71 Å and 1 P at 2.16 Å. From it, that site's other neighbours are 1 P at 2.90 Å. One C lies 1.06 Å inwards and 0.52 Å sideways from a site of P, with 3 P at 1.71 and 1.81 (×2) Å. One C lies 0.94 Å inwards and 0.93 Å sideways from a site of P, with 3 P at 1.68, 1.81 and 1.83 Å. A site of P is empty. The sheet bends by 0.2 Å across the cell. The C and the other C are 2.99 Å apart."}, {"method": "r²SCAN+rVV10, roughly, in the small cell", "above_the_lowest_eV": 0.16, "net_spin_μB": 0, "structure": "One P lies 0.65 Å inwards and 1.15 Å sideways from a site of P, with 1 C at 1.80 Å and 2 P at 2.25 Å. From it, that site's other neighbours are 1 P at 3.12 Å. One C lies 0.81 Å inwards and 0.33 Å sideways from a site of P, with 1 C at 1.40 Å and 2 P at 1.82 and 1.88 Å. One C lies 0.67 Å inwards and 0.67 Å sideways from a site of P, with 1 C at 1.40 Å and 2 P at 1.80 and 1.87 Å. A site of P is empty, and around it P–P is 3.13 Å, against 3.29 Å in the perfect sheet. The sheet bends by 0.3 Å across the cell. The C and the other C are 1.40 Å apart."}], "the_same_neutral_atoms_as_another_defect": {"lower_by_eV": {"HSE06": 0.33, "r²SCAN+rVV10": 0.16}, "method": "HSE06", "net_spin_μB": 0, "structure": "One P lies 0.10 Å inwards and 0.92 Å sideways from a site of P, with 1 C at 1.77 Å and 2 P at 2.19 and 2.23 Å. From it, that site's other neighbours are 1 P at 3.01 Å. One C lies 1.16 Å inwards and 0.82 Å sideways from a site of P, with 1 C at 1.37 Å and 2 P at 1.84 Å. One C lies 0.62 Å inwards and 1.08 Å sideways from a site of P, with 1 C at 1.37 Å and 2 P at 1.77 and 1.84 Å. A site of P is empty. The sheet bends by 0.6 Å across the cell. The C and the other C are 1.37 Å apart."}, "run_times": ["r²SCAN+rVV10 single point in our DFT code (48 atoms): 12 s on 4 vCPUs (AMD EPYC).", "r²SCAN+rVV10 rough relaxations of the search, up to eight in turn, in our DFT code, 15 runs (48 atoms): 49 to 947 s each on 4 vCPUs (AMD EPYC 9755).", "relaxations with a learned potential, and not DFT (48 atoms): 3 s on one shared H100.", "r²SCAN+rVV10 single point in our DFT code, 4 runs (144 atoms): 32 to 160 s each on 16 vCPUs (AMD EPYC, AMD EPYC 9755).", "r²SCAN+rVV10 relaxation in our DFT code, 15 runs (144 atoms): 155 to 468 s each on 16 vCPUs (AMD EPYC 9755).", "HSE06 single point in our DFT code (144 atoms): 13 s on one H200.", "HSE06 relaxation in our DFT code, 5 runs (144 atoms): 12 to 21 s each on one H100.", "r²SCAN+rVV10 search for a lower electronic state in our DFT code, 3 runs (144 atoms): 374 to 448 s each on 16 vCPUs (AMD EPYC 9755).", "HSE06 search for a lower electronic state in our DFT code, 3 runs (144 atoms): 27 to 35 s each on one H100.", "screened hybrid single point in our DFT code (144 atoms): 35 s on one H200.", "screened hybrid single point with a search for a lower electronic state in our DFT code, 2 runs (144 atoms): 39 to 94 s each on one H100.", "rev-vdW-DF2 single point in our DFT code (144 atoms): 20 s on 16 vCPUs (AMD EPYC).", "rev-vdW-DF2 relaxation with a search for a lower electronic state in our DFT code, 2 runs (144 atoms): 150 to 525 s each on 16 vCPUs (AMD EPYC 9755).", "r²SCAN+rVV10 spin–orbit single point in our DFT code (144 atoms): 10 s on one H100.", "r²SCAN+rVV10 spin–orbit single point with a search for a lower electronic state in our DFT code, 2 runs (144 atoms): 15 to 25 s each on one H100."]}